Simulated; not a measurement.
{"formula": "Cs3CaZn2F9", "space_group": "P-3m1", "property": "refractive index and optical absorption", "method": {"name": "r²SCAN by independent particles, moved to HSE06's gap, without excitons, local fields, phonons or spin–orbit coupling", "program": "dft", "known_error": "In our tests on 54 crystals with direct gaps over 1.2 eV, it missed the refractive index measured below the gap by 3% on average, while Abbe numbers were about a quarter too high, and absorption near the edge was often only half the measured."}, "notes": ["The onsets rest on HSE06's gap, which is too narrow in such halides, and leave out excitons, which lower a real edge and so take back part of that error. In our tests on five, that gap lay from 1.5 eV under the measured edge of absorption to 0.3 above it.", "The remaining notes are on the crystal's structure and ground state.", "The gap of a halide in r²SCAN is typically 25 to 35% too narrow, by our tests."], "structure": {"cell": {"a": 6.092, "c": 7.47}, "sites": [["Cs", "1a", 0, 0, 0], ["Cs", "2d", "1/3", "2/3", 0.3292], ["Ca", "1b", 0, 0, 0.5], ["Zn", "2d", "1/3", "2/3", 0.8404], ["F", "3e", 0.5, 0, 0], ["F", "6i", 0.1754, 0.8246, 0.6786]], "relaxed_in": "r²SCAN", "starting_structure": "a calculated one from the Alexandria database"}, "values": {"refractive_index_at_long_wavelengths": 1.56, "electronic_permittivity": 2.42, "refractive_index_at_589_nm": 1.56, "birefringence_at_long_wavelengths": 0.0, "birefringence_at_589_nm": 0.0, "abbe_number": 89, "onset_of_direct_absorption_at_1_per_μm_eV": 7.86, "onset_above_band_gap_eV": 0.42, "onset_of_direct_absorption_at_10_per_μm_eV": 8.51, "direct_absorption_at_589_nm_per_μm": 0, "efficiency_of_an_ideal_solar_cell_0.5_μm_thick_by_direct_absorption_percent": 0.0}, "ground_state": {"method": "r²SCAN", "program": "dft", "energy_above_hull_meV_per_atom": 27, "magnetic_order": "none"}, "notes_on_the_results": {"notes": ["Every transition is moved up by 1.63 eV, which makes the least direct gap 7.45 eV, as in HSE06. That is also its band gap, to within 0.02 eV.", "The transition across r²SCAN's least direct gap, at Γ, is weak: its Kane energy 2|p|²/m is 0.37 eV, as a mean over polarisations (0.55 across c and 0.00 along c). That is summed over the 2 transitions within about 0.03 eV of the lowest. The first transition at that point whose mean Kane energy is 1 eV or more lies 0.64 eV higher.", "Direct absorption that is under 1 per μm, but can still matter in a thick piece, begins at the least direct gap of 7.45 eV.", "Some polarisation reaches 1 per μm at 7.73 eV, and at 8.17 eV all of them do, a spread of 0.45 eV. By axis, it is first reached at 7.73 eV across c and 8.17 eV along c.", "Up to 14 eV, the mean ε₂, smoothed by 0.1 eV, has peaks of 1.3 at 10.6 eV, 2.6 at 11.7 eV and 2.8 at 12.7 eV."]}, "run_times": {"this_property": ["HSE06 single point with band energies (15 atoms, 18 k-points, bands at 2 k-points): 21 s on 16 vCPUs (Intel Xeon).", "r²SCAN single point with independent-particle optics (15 atoms, 100 k-points, 121 bands, k·p interpolation between the k-points): 62 s on 4 vCPUs (Intel Xeon).", "r²SCAN single point with independent-particle optics (15 atoms, 100 k-points, 1 k-point for the optics, 39 empty bands): 19 s on 4 vCPUs (Intel Xeon).", "Together these used 11 vCPU-minutes."]}}